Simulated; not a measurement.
{"formula": "BeSnAs2", "space_group": "I-42d", "property": "point defect", "of": {"defect": "Sn vacancy"}, "method": {"name": "r²SCAN supercell at one k-point, searched from several starting structures in PBEsol, corrected for its size, and set against HSE06's band edges", "program": "VASP 6.6.1, with our DFT code for the band edges and the permittivity, and pydefect 0.10.1 for the correction", "known_error": "This sort of defect wasn't checked systematically, but donors' levels deeper than 0.1 eV were 0.4 eV from measured ones on average, and anion vacancies' 0.6 eV; formation energies were 0.5 eV off for Schottky and Frenkel pairs, nearly all in halides, and a like calculation of neutral oxygen vacancies was 0.8 eV off."}, "notes": ["Charges from +2 to −4 were calculated, in a supercell of 48 atoms whose images lie 10.5 Å apart. There, at one mean-value k-point, away from Γ, VASP relaxed 47 defect structures with PBEsol, and then, with r²SCAN, the best at each charge that the defect held. A relaxation stops, often at its first step in the second functional, once it is predicted to gain under 4 meV more in the first or 8 meV in the second, and that gain is counted. One that runs out of steps may have up to 50 meV left. The size correction (after Kumagai and Oba) uses a static permittivity of 13.2 to 13.3 by axis.", "At a charge of −2 or above, the vacancy's holes can bond the anions around it in many ways. So further starting structures brought those anions together, or moved one towards the empty site. The most promising new structures, if any, were also relaxed in r²SCAN, and count where it finds them clearly lower. A still lower one isn't ruled out.", "The remaining notes are on the crystal's structure and ground state.", "With spin–orbit coupling a gap in r²SCAN is usually too narrow, so it needn't be nearer the real one than the gap without."], "structure": {"cell": {"a": 5.613, "c": 11.295}, "sites": [["Be", "4a", 0, 0, 0], ["Sn", "4b", 0, 0, 0.5], ["As", "8d", 0.1974, 0.25, 0.125]], "relaxed_in": "r²SCAN", "starting_structure": "a calculated one from the Materials Project"}, "values": {"host_band_gap_eV": 1.33, "stable_charges": null, "transition_levels": [{"charges": "-1/-3", "above_valence_band_eV": null, "below_conduction_band_eV": null}], "formation_energy_with_fermi_level_at_valence_band_top_eV": {"-1": null, "-2": 4.69, "-3": 5.79}, "formation_energy_with_fermi_level_in_mid_gap_eV": null, "growth_for_these_energies": {"favours_the_defect": "most", "chemical_potentials_from_elements_at_0_K_eV": {"Sn": -0.29}, "in_equilibrium_with": ["solid BeAs₂ (structure by analogy)"]}, "opposite_growth": {"chemical_potentials_from_elements_at_0_K_eV": {"Sn": 0.0}, "in_equilibrium_with": ["elemental Sn"], "adds_to_formation_energy_eV": 0.29}, "unpaired_electrons": {"-3": 1}, "capture_of_a_carrier": {"charge_before": -3, "captures": "hole", "zero_phonon_line_eV": 1.1, "relaxation_energy_eV": 0.08, "mean_phonon_energy_meV": null, "huang_rhys_factor": null, "classical_barrier_to_nonradiative_capture_eV": null, "emission_peak_if_radiative_eV": 1.02, "emission_width_at_300_K_eV": 0.15}}, "ground_state": {"method": "r²SCAN", "program": "our DFT code", "energy_above_hull_meV_per_atom": 0, "magnetic_order": "none"}, "notes_on_the_results": {"notes": ["Aligned by the mean electrostatic potential, HSE06's valence-band top lies 0.19 eV below r²SCAN's, and its conduction-band bottom 0.16 eV above r²SCAN's, whose gap is 0.98 eV with the supercell's settings. These values leave out spin–orbit coupling, which narrows the ground state's gap by 0.11 eV. Unless it is said below, a deep level stays put while those edges move, so its depth changes by that edge's shift.", "The level (−1/−3) isn't given: a further hole may well be held like the one before it, but this method can't show how deeply.", "At a charge of −3, with one unpaired electron and 63% of the atoms' spin on two As, its 4 nearest As (at first 2.62 Å away) move about 0.2 Å inwards. At a charge of 0, one As atom nearby moves 2.5 Å, into the empty site, and then has 3 As at 2.52 Å. At a charge of +1, with one unpaired electron and 41% of the atoms' spin on one Sn, one As atom nearby moves 2.5 Å, into the empty site, and then has 3 As at 2.50 to 2.53 Å.", "At a charge of +2 it or the atoms near it can rearrange, but the best such structure that was found misses being stable by 0.28 eV where it comes nearest: one As atom nearby moves 2.5 Å, into the empty site, and then has 3 As at 2.50 Å.", "At a charge of −3 the defect can capture a hole from the valence-band top, which frees 1.10 eV. The atoms then move, by 2.2 amu^½ Å in mass-weighted distance, and give 0.08 eV to phonons, so the emission peaks at 1.02 eV. They relax too little within the cell for the phonons' energy to be told from noise, but by a classical estimate the band is 0.15 eV wide at half its height at 300 K. As it came, that energy is 30 meV, for a Huang–Rhys factor of 2.6, which is only for information. The two states' parabolas cross 3.3 eV up, which is the classical barrier to capture without light. Any error in HSE06's gap passes into these energies. This capture is at the level (−2/−3), 1.10 eV above the valence-band top and 0.23 eV below the conduction-band bottom. That isn't among the levels above, since the state at a charge of −2 misses being stable by 0.22 eV where it comes nearest. In that state, with two unpaired electrons and 66% of the atoms' spin on three As, its 4 nearest As (at first 2.62 Å away) move by up to 0.3 Å inwards. With so little relaxation the barrier can't be told from noise either. In our tests in GaN, this method's emission peaks were 0.15 to 0.9 eV too low.", "These further numbers aren't settled. By r²SCAN's own states, at +2, +1, 0, −2, −3 and −4, (0/−3) lies 0.02 eV below the conduction-band bottom.", "With the Fermi level at the conduction-band bottom, Be on Sn's site and a distant vacancy of Be together cost 2.0 eV less, so there this vacancy may turn into such a pair. The closed shell at a charge of −4 didn't come out stable, but may be, since in r²SCAN the size correction and the valence-band top's move to HSE06's come to over two thirds of its level's height. Whether a charge more positive than −1 is stable isn't known, since that turns on an energy that this method can't give.", "These numbers aren't settled, and are only for information. The charges that came out stable are +1, 0 and −3. With the Fermi level at the valence-band top, the formation energy came out at 2.10 eV at a charge of +2, 1.82 eV at +1, 1.84 eV at 0, 4.57 eV or less at −1 and 7.59 eV at −4. A bound isn't a run's energy, but that of the next charge with a weakly bound carrier added. Counted from the valence-band top, the runs put the level (+1/0) at 0.01 eV and the level (0/−3) at 1.32 eV. In mid-gap the formation energy came out at 1.84 eV.", "The size correction reaches 2.3 eV, so the energy at a charge of −3 is less sure. Each charge's spin was chosen at a k-point that splits degenerate levels, and in PBEsol unless another came close there, so a higher one may be the true one. At a charge of 0 and +1 it has in effect become As on Sn's site beside a vacancy of As. No barrier to that change was calculated, so a plain vacancy may persist, with other levels. Only the nearest neighbours are listed, so longer bonds may be left out.", "The remaining notes are on the crystal's structure and ground state.", "At its size, the gap in r²SCAN is typically 20 to 40% too narrow, by our tests, and can be under half the real one."]}, "run_times": {"this_property": ["Our DFT code, r²SCAN single point (8 atoms, 75 k-points): 9 s on 4 vCPUs (Intel Xeon Platinum 8375C).", "Our DFT code, HSE06 single point with band energies, 2 runs (8 atoms, 75 k-points, bands at 1 k-point): 29 s each on 16 vCPUs.", "Our DFT code, r²SCAN single point with band energies (8 atoms, 5×5×5 k-mesh, bands at 4 k-points): 6 s on 4 vCPUs (AMD EPYC).", "Our DFT code, r²SCAN DFPT Γ-point phonons, permittivity and Born charges with their ground state (8 atoms, 147 k-points, 8×8×8 k-mesh for the density and further k-points of its own for the field's response): 5.8 min on 4 vCPUs (Intel Xeon Platinum 8375C).", "pydefect, finite-size charge corrections, 44 runs: 2 to 4 s each on 4 vCPUs, summing to 95 s.", "Its runs, timed or not, include those on the perfect crystal, and any on an element, but not those behind its hull of competing phases."]}}